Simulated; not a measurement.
{"formula": "Ca3CuIn3Ge2", "space_group": "P-62m", "property": "Bader charges", "method": {"name": "r²SCAN, with Bader's analysis of the density", "program": "our DFT code", "known_error": "In our tests on over 100 crystals, our DFT code's and VASP's mean charges of an element differed by 0.01 e in the median, and by about 0.3 e at most, in perchlorates, where our DFT code's match a calculation with all the electrons."}, "notes": ["A Bader charge is not an oxidation state: in a salt it's usually smaller, and in an alloy it also counts how the atoms share the space.", "Our own script averages the atoms' charges, and gives any maximum of the density on a bond between two like atoms of a non-metal or metalloid to those atoms.", "Electrons between the atoms, as in an electride, count as an atom's unless the density has a maximum there."], "values": {"mean_charges_e": {"Ca": 1.36, "Cu": -0.72, "In": -0.18, "Ge": -1.41}, "mean_basin_volumes_Å3": {"Ca": 14.4, "Cu": 20.7, "In": 26.3, "Ge": 31.5}}, "structure": {"cell": {"a": 7.347, "c": 4.406}, "sites": [["Ca", "3f", 0.416, 0, 0], ["Cu", "1a", 0, 0, 0], ["In", "3g", 0.7578, 0, 0.5], ["Ge", "2d", "1/3", "2/3", 0.5]], "relaxed_in": "r²SCAN", "starting_structure": "a calculated one from the Alexandria database"}, "ground_state": {"method": "r²SCAN", "program": "our DFT code", "energy_above_hull_meV_per_atom": 20, "magnetic_order": "none"}, "run_times": {"this_property": ["Our DFT code, r²SCAN single point with Bader charges (9 atoms, 539 k-points): 32 s on 4 vCPUs (AMD EPYC)."]}}